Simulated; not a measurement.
{"formula": "Bi(N3)3", "space_group": "P-1", "property": "orbital make-up of the electronic states", "method": {"name": "r²SCAN+rVV10, with Löwdin's projections of the states", "program": "our DFT code", "known_error": "In our tests on 61 crystals, our DFT code and VASP agreed within 0.05 eV on a centre and 1 point on a share nine times in ten, but another choice of orbitals often changes a share by 10 to 60% of itself, and typically moves a centre by 0.1 eV, or by 0.3 for an early metal's d and 0.7 for a metal's p."}, "notes": ["Our DFT code projects the states on free atoms' orbitals, made orthogonal by Löwdin's method, and our own script averages over energy, so counts and shares are approximate.", "A shell's centre is the mean energy of the middle 80% of its filled states, over all its element's atoms, and its marks are the means around their 10% and 90% points. Its count includes its share of the bonds, so a formally empty shell has one too.", "What a shell has below the lowest energy that is counted, as in the 2s bands of N, O and F, is left out, so its count can be short.", "Energies are from the valence-band top, and states are counted down to −12 eV, or −17 for Bi 6s. A shell may have gaps between its marks, so its centre is a mean and needn't be a level. Weight in a distant band can pull a mark far out, and the centre too.", "The shares of the highest filled and the lowest empty state are means over any states that are degenerate with them. Those within 0.3 eV can differ, since a flatter band nearby can outweigh that state.", "The rest of the states lies in shells that aren't named, such as most elements' outer s, or in no orbital, as between the atoms.", "These states are calculated without spin–orbit coupling, which would split Bi 6p.", "The remaining notes are on the crystal's structure and ground state.", "r²SCAN makes azides too stable beside N₂. So an azide can seem stable though the real one would release energy by giving off N₂.", "Without spin–orbit coupling, the gap in r²SCAN+rVV10 of a compound of Pb, Bi or Po can be far wider than the real one, as it is in PbTe and Bi₂Te₃.", "With spin–orbit coupling a gap in r²SCAN+rVV10 is usually too narrow, so it needn't be nearer the real one than the gap without."], "values": {"filled_shells": {"Bi 6s": {"electrons_per_atom": 1.9, "centre_eV": -9.35, "lower_mark_eV": -11.8, "upper_mark_eV": -2.7}, "Bi 6p": {"electrons_per_atom": 1.6, "centre_eV": -5.11, "lower_mark_eV": -8.6, "upper_mark_eV": -1.4}, "N 2p": {"electrons_per_atom": 3.2, "centre_eV": -4.75, "lower_mark_eV": -7.9, "upper_mark_eV": -0.7}}, "shares_within_0.3_eV_of_the_valence_band_top_percent": {"N 2p": 86, "Bi 6s": 10, "Bi 6p": 2, "the rest": 2}, "shares_within_0.3_eV_of_the_conduction_band_bottom_percent": {"N 2p": 50, "Bi 6p": 44, "the rest": 5}, "shares_of_the_highest_filled_state_percent": {"N 2p": 83, "Bi 6s": 14, "Bi 6p": 2, "the rest": 1}, "shares_of_the_lowest_empty_state_percent": {"N 2p": 53, "Bi 6p": 43, "the rest": 4}}, "structure": {"cell": {"a": 6.397, "b": 6.746, "c": 6.794, "alpha": 79.99, "beta": 68.96, "gamma": 82.74}, "sites": [["Bi", "2i", 0.1884, 0.4156, 0.197], ["N", "2i", 0.1199, 0.6728, 0.4263], ["N", "2i", 0.1373, 0.3875, 0.8542], ["N", "2i", 0.192, 0.8359, 0.3539], ["N", "2i", 0.1857, 0.9131, 0.7898], ["N", "2i", 0.2655, 0.9895, 0.2849], ["N", "2i", 0.2759, 0.3389, 0.6922], ["N", "2i", 0.2883, 0.8006, 0.8706], ["N", "2i", 0.3942, 0.6772, 0.9571], ["N", "2i", 0.4006, 0.295, 0.535]], "relaxed_in": "r²SCAN+rVV10", "starting_structure": "a measured one from the Crystallography Open Database"}, "ground_state": {"method": "r²SCAN+rVV10", "program": "our DFT code", "energy_above_hull_meV_per_atom": 567, "magnetic_order": "none"}, "notes_on_the_results": {"notes": ["The remaining notes are on the crystal's structure and ground state.", "Its volume ends 5% smaller than in the measured structure from which it began. The calculation leaves out thermal and zero-point expansion."]}, "run_times": {"this_property": ["Our DFT code, r²SCAN+rVV10 single point with density of states (20 atoms, 80 k-points, 810-point k-mesh for the density of states): 55 s on 16 vCPUs (AMD EPYC)."]}}